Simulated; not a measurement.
{"formula": "NaLi2PbF8", "space_group": "P2/m", "property": "relaxed structure and formation energy", "method": {"name": "r²SCAN", "program": "dft", "known_error": "On oxides and halides in our tests, it missed measured formation enthalpies by 0.07 eV per atom and volumes by 1% on average. Its competing phases and elements may have used any of our builds. Put on one zero, their energies agreed within 0.13 meV per atom in nine of ten, but about one magnetic run in fifty ended in another state."}, "notes": ["DFT took every step of the relaxation. No distortion of lower symmetry was looked for, except any that an order of spins or orbitals brings, so the crystal may be unstable against one.", "The values with spin–orbit coupling rest on a further run, with no atom moved and the spins started along c. All the others leave it out. In our tests on four compounds of Pb, formation energies lay 0.12 eV per atom below measured enthalpies on average without the coupling, and 0.03 below with it.", "The hull is built from a list of measured and predicted phases of these elements, in the same method. Most of those were relaxed by a learned potential and then loosely by DFT, which in a few left the potential's cell as it was.", "Without spin–orbit coupling, which lowers free atoms of Tl, Pb, Bi and Po, the cohesive energy is too high.", "A label such as F1 counts that element's sites, in the structure's order.", "The formation energy is relative to bcc Na, bcc Li, fcc Pb and F₂ molecules.", "Our list of phases has no other structure of this formula, so none was compared.", "Where the moments lie on non-metals, the gap in r²SCAN can be far narrower than a hybrid functional's.", "r²SCAN can choose the wrong magnetic order, or give one to a crystal that really has none."], "caution": "Some of these results are doubtful; see the notes after them.", "values": {"formation_energy_eV_per_atom": -2.421, "energy_above_hull_meV_per_atom": 66, "cohesive_energy_eV_per_atom": 3.59, "band_gap_eV": 1.93, "gap_is_direct": false, "least_direct_gap_eV": 1.95, "density_g_per_cm3": 4.47, "volume_Å3_per_atom": 12.26, "magnetic_order": "ferromagnetic", "kind_of_order_is_decided_in_this_method": false, "net_moment_μB_per_formula_unit": 1.0, "formation_energy_with_spin_orbit_eV_per_atom": -2.397, "band_gap_with_spin_orbit_eV": 1.93, "dimensions_of_bonding": 3, "is_polar": false, "nearest_neighbours_Å": {"Li–F": 1.92, "F–F": 2.03, "Pb–F": 2.07, "Na–F": 2.27}, "neighbours": {"Na": "6 F (4 at 2.27 and 2 at 2.29 Å) [NaF₆ octahedron, angles 74 to 106°; 2 more F at 2.99 Å]", "Li": "6 F (2 at 1.92, 2 at 2.12 and 2 at 2.21 Å) [LiF₆ octahedron, uneven bonds, angles 76 to 104°]", "Pb": "6 F (4 at 2.07 and 2 at 2.08 Å) [PbF₆ octahedron, angles 82 to 98°]", "F1": "1 F at 2.03 Å, 2 Li at 2.21 Å and 1 Na at 2.29 Å", "F2": "1 Pb at 2.08 Å and 2 Li at 2.12 Å", "F3": "1 Li at 1.92 Å, 1 Pb at 2.07 Å and 1 Na at 2.27 Å"}, "shortest_distances_of_other_pairs_Å": {"Li–Li": 3.27, "Na–Pb": 3.37, "Li–Pb": 3.62, "Na–Li": 3.67}, "lowest_mixture_of_other_formulas": [{"formula": "Li2PbF6", "space_group": "P-31m", "share_of_atoms": 0.375, "formation_energy_eV_per_atom": -2.636, "structure_is_by_analogy": true}, {"formula": "Na2PbF6", "space_group": "P4_2/mnm", "share_of_atoms": 0.375, "formation_energy_eV_per_atom": -2.577, "structure_is_by_analogy": true}, {"formula": "LiF", "space_group": "Fm-3m", "share_of_atoms": 0.167, "formation_energy_eV_per_atom": -3.171, "structure_is_from": "the Materials Project"}, {"formula": "F2", "space_group": "C2/c", "share_of_atoms": 0.083, "formation_energy_eV_per_atom": -0.048, "structure_is_from": "the Materials Project"}], "energy_above_that_mixture_meV_per_atom": 66, "lower_form_from_a_second_start": {"space_group": "P2/m", "cell": {"a": 4.712, "b": 6.778, "c": 4.769, "beta": 90.85}, "sites": [["Na", "1a", 0, 0, 0], ["Li", "2l", 0.5, 0.2626, 0.5], ["Pb", "1b", 0, 0.5, 0], ["F", "2m", 0.344, 0, 0.6319], ["F", "2n", 0.2954, 0.5, 0.6811], ["F", "4o", 0.216, 0.2693, 0.1933]]}}, "structure": {"cell": {"a": 4.438, "b": 6.749, "c": 4.92, "beta": 92.92}, "sites": [["Na", "1a", 0, 0, 0], ["Li", "2l", 0.5, 0.2578, 0.5], ["Pb", "1b", 0, 0.5, 0], ["F", "2m", 0.2126, 0, 0.5865], ["F", "2n", 0.2668, 0.5, 0.664], ["F", "4o", 0.2538, 0.2684, 0.1685]], "relaxed_in": "r²SCAN", "before_relaxation": {"source": "a calculated one from the Alexandria database", "space_group": "P2/m", "cell": {"a": 4.515, "b": 6.889, "c": 5.051, "beta": 92.76}, "sites": [["Na", "1a", 0, 0, 0], ["Li", "2l", 0.5, 0.2668, 0.5], ["Pb", "1b", 0, 0.5, 0], ["F", "2m", 0.2135, 0, 0.5841], ["F", "2n", 0.2691, 0.5, 0.6689], ["F", "4o", 0.2493, 0.2693, 0.1702]]}}, "notes_on_the_results": {"notes": ["Through its 6 F, Na shares edges with 2 Pb, and corners with 8 Li. Through its 6 F, Li shares edges with 2 Li, and corners with 4 Na and 4 Pb. Through its 6 F, Pb shares edges with 2 Na, and corners with 8 Li.", "Started from a learned potential's guess instead, DFT relaxes the crystal into another form, with space group P2/m and 12.69 Å³ per atom, which is 15 meV per atom lower, and which the energy above the hull doesn't count. That form is ferromagnetic, with moments of up to 0.48 μB within atomic spheres.", "Neighbours in that form: Na has 6 F (4 at 2.28 and 2 at 2.41 Å) [NaF₆ octahedron, angles 74 to 106°]. Li has 6 F (2 at 1.97, 2 at 2.03 and 2 at 2.07 Å). Pb has 6 F (4 at 2.07 and 2 at 2.08 Å) [PbF₆ octahedron, angles 82 to 98°]. F1 has 1 F at 1.95 Å, 2 Li at 2.03 Å and 1 Na at 2.41 Å. F2 has 2 Li at 2.07 Å and 1 Pb at 2.08 Å. F3 has 1 Li at 1.97 Å, 1 Pb at 2.07 Å and 1 Na at 2.28 Å. The shortest Li–Li distance is 3.22 Å, Na–Pb 3.39 Å, Li–Pb 3.70 Å and Na–Li 3.77 Å.", "The other values and the later notes are of the crystal, and not of that form.", "The magnetic order is undecided, since the lowest states are too close to rank with confidence.", "The band gap is indirect, from the zone-boundary point k = (0.5, 0.5, −0.5) to the zone-boundary point k = (0.5, 0, 0). Both edges of the gap belong to the minority spin. The least direct gap within one spin lies at the zone-boundary point k = (0.5, 0.5, −0.5). Here k is in the reciprocal axes of the conventional cell."]}, "run_times": {"relaxation_and_ground_state": ["The learned potential PET-MAD, first guess at the structure, which DFT may not use (12 atoms): 14 s on 4 vCPUs (AMD EPYC).", "r²SCAN single point, 45 runs: from 8 s (12 atoms, 36 k-points, spin-polarised, light settings) to 29 s (24 atoms, 3×3×3 k-mesh, spin-polarised, light settings) on 4 vCPUs (Intel Xeon), summing to 12 min.", "r²SCAN single point, 7 runs (spin-polarised): from 7 s (48 atoms, 12 k-points, light settings) to 18 s (24 atoms, 144 k-points) on 16 vCPUs (Intel Xeon), summing to 90 s.", "r²SCAN relaxation, 7 runs (spin-polarised): from 8 s (12 atoms, 240 k-points, 2 steps) to 23 s (12 atoms, 120 k-points, 9 steps) on 16 vCPUs (Intel Xeon), summing to 1.7 min.", "r²SCAN single point, 2 runs (12 atoms, spin-polarised, light settings): 42 s (40 k-points) and 43 s (36 k-points) on 4 vCPUs (Intel Xeon).", "r²SCAN single point with band energies, 2 runs (12 atoms, 288 k-points, spin-polarised): 11 s (bands at 41 k-points) and 15 s (bands at 133 k-points) on 16 vCPUs (Intel Xeon).", "r²SCAN single point with band energies (12 atoms, 40 k-points, bands at 17 k-points, spin-polarised): 21 s on 4 vCPUs (Intel Xeon).", "r²SCAN+SOC single point with band energies (12 atoms, 40 k-points, bands at 17 k-points): 10 s on 16 vCPUs (Intel Xeon).", "Together these used 2.0 vCPU-hours."]}}